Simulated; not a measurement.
{"material": "monolayer ZrS₃ on NbN(100)", "family": "contacts to monolayer semiconductors", "design": {"channel": "ZrS3", "contact": "NbN", "face": null}, "system": "monolayer ZrS₃ on NbN(100)", "channel": "ZrS₃", "contact": "NbN", "contact_structure": "rock salt", "contact_face": "(100)", "method": "One unstrained sheet on a slab of the contact, relaxed in r²SCAN+rVV10 by our DFT code, with 0.1 eV of Gaussian smearing, from a structure that the learned potential PET-MAD had chosen and relaxed. The free sheet's HSE06 band edges, with spin–orbit shifts from r²SCAN in VASP, are placed by the electrostatic potential at the sheet's innermost atoms. The values are the cells' weighted mean.", "check_against_measurements": {"summary": "Against published spectra of 18 monolayers on clean conductors (such as those of Bruix et al.), hole barriers were 0.20 eV off (root mean square, and 0.64 at worst), and the change from one channel to another 0.13 eV off, while three monolayer transistors' electron barriers (Xing et al. and Liu et al.) were 0.16 to 0.63 eV under the calculated ones. The change from one contact to another is much less sure: in those spectra it was 0.23 eV off, no better than predicting no change (0.20), and in devices, mostly of thicker flakes that were calculated as one sheet, it was 0.34 eV off against 0.42, a gain that rests on one laboratory's series, with only 5 of 14 large calculated changes measured at half their size or more. One more measured contact gave no result, as its relaxation didn't settle. A later comparison, with one spectrum each of MoSSe, WSSe, PtTe₂, phosphorene, arsenene and PbI₂ (such as that of Sakano et al.), was worse: their hole barriers were 0.38 eV off (0.73 for phosphorene), and a change of channel 0.41 eV, against 0.73 for predicting none. Beyond those, only the dichalcogenides of Mo and W, PtSe₂, InSe and GaSe were compared. The other properties, the metallic compounds and most of the other contacts weren't.", "properties": {"electron barrier": {"bar": "missed, with an error of 0.23 eV in a change of contact in spectra, against 0.20 for predicting no change, though it met the bar in devices and, over all the spectra, for a change of channel", "least_change_taken_as_resolved": "0.45 eV"}, "hole barrier": {"bar": "missed, with an error of 0.23 eV in a change of contact in spectra, against 0.20 for predicting no change, though it met the bar in devices and, over all the spectra, for a change of channel", "least_change_taken_as_resolved": "0.45 eV"}}, "failed": {"a barrier's change between two contacts, against spectra": "an error in a change of 0.23 eV, against a bar of 0.40 and 0.20 for predicting no change, though it beat that against devices"}}, "limits": "This is an ideal, clean and static contact to an undoped sheet, unlike a metal that is evaporated straight onto one. The free sheet's edges are moved rigidly, which leaves out the contact's screening of the gap and the mixing of their states. Barriers read from transistors can be far lower. Only pure Fe, Co and Ni have spin, and no charge density wave is looked for, though a contact's free top layer can relax into one. The sheet can shift one thin slab's work function by up to about 0.3 eV.", "caution": "Some of these results are doubtful; see the notes after them.", "definitions": "The electron barrier is the sheet's conduction edge less the Fermi level, and the hole barrier the Fermi level less its valence edge. The spacing is between the two facing planes of atoms. The work of separation parts the two without letting either relax.", "free_sheet": {"structure": "ZrSe₃ type", "lattice_A": [3.635, 5.155], "ionisation_energy_eV": 6.634, "electron_affinity_eV": 4.61}, "values": {"electron_barrier_eV": 0.456, "hole_barrier_eV": 1.568, "work_function_of_slab_underside_eV": 3.208, "vacuum_level_change_on_adding_sheet_eV": 1.909, "rigid_work_of_separation_J_per_m2": 2.478, "spacing_between_outer_planes_A": 2.613}, "cells": [{"contact_thickness": "4 planes", "contact_strains": [0.0442, -0.0127], "area_A2": 149.89, "weight": 0.5, "values": {"electron_barrier_eV": 0.624, "hole_barrier_eV": 1.4, "work_function_of_slab_underside_eV": 3.207, "vacuum_level_change_on_adding_sheet_eV": 2.071, "rigid_work_of_separation_J_per_m2": 2.454, "spacing_between_outer_planes_A": 2.601}, "largest_force_eV_per_A": 0.03, "structure_from_learned_potential": {"cell_A": [[7.269, 0.0, 0.0], [0.0, 20.619, 0.0], [0.0, 0.0, 29.65]], "symbols": ["Zr", "Zr", "S", "S", "S", "S", "S", "S", "Zr", "Zr", "S", "S", "S", "S", "S", "S", "Zr", "Zr", "S", "S", "S", "S", "S", "S", "Zr", "Zr", "S", "S", "S", "S", "S", "S", "Zr", "Zr", "S", "S", "S", "S", "S", "S", "Zr", "Zr", "S", "S", "S", "S", "S", "S", "Zr", "Zr", "S", "S", "S", "S", "S", "S", "Zr", "Zr", "S", "S", "S", "S", "S", "S", "Nb", "Nb", "Nb", "Nb", "Nb", "Nb", "Nb", "Nb", "Nb", "Nb", "Nb", "Nb", "Nb", "Nb", "Nb", "N", "N", "N", "N", "N", "N", "N", "N", "N", "N", "N", "N", "N", "N", "N", "Nb", "Nb", "Nb", "Nb", "Nb", "Nb", "Nb", "Nb", "Nb", "Nb", "Nb", "Nb", "Nb", "Nb", "Nb", "N", "N", "N", "N", "N", "N", "N", "N", "N", "N", "N", "N", "N", "N", "N", "Nb", "Nb", "Nb", "Nb", "Nb", "Nb", "Nb", "Nb", "Nb", "Nb", "Nb", "Nb", "Nb", "Nb", "Nb", "N", "N", "N", "N", "N", "N", "N", "N", "N", "N", "N", "N", "N", "N", "N", "Nb", "Nb", "Nb", "Nb", "Nb", "Nb", "Nb", "Nb", "Nb", "Nb", "Nb", "Nb", "Nb", "Nb", "Nb", "N", "N", "N", "N", "N", "N", "N", "N", "N", "N", "N", "N", "N", "N", "N"], "positions_A": [[6.12, -0.471, 20.908], [7.975, 2.105, 18.171], [6.294, 0.913, 16.655], [7.923, 0.594, 22.455], [6.052, 2.963, 16.335], [8.039, 3.634, 22.441], [6.152, 2.115, 19.966], [7.983, 4.721, 19.003], [6.208, 4.689, 20.933], [8.099, 7.388, 18.2], [6.456, 6.539, 16.355], [8.043, 5.712, 22.463], [6.225, 8.58, 16.678], [8.014, 8.752, 22.582], [6.26, 7.277, 20.018], [8.05, 9.882, 19.145], [6.21, 9.83, 21.042], [7.991, 12.458, 18.265], [6.029, 11.565, 16.719], [8.006, 10.831, 22.63], [6.652, 13.529, 16.329], [7.967, 13.997, 22.65], [6.201, 12.438, 20.164], [7.922, 14.977, 19.18], [6.139, 15.005, 21.105], [7.862, 17.472, 18.224], [6.039, 16.545, 16.421], [7.96, 16.076, 22.61], [5.974, 18.604, 16.761], [7.919, 19.134, 22.487], [6.066, 17.538, 20.058], [7.98, 20.117, 19.024], [9.756, -0.467, 20.953], [11.612, 2.106, 18.131], [9.904, 1.216, 16.342], [11.589, 0.591, 22.46], [9.646, 3.273, 16.62], [11.643, 3.639, 22.445], [9.806, 2.106, 19.962], [11.708, 4.707, 18.991], [9.842, 4.693, 20.888], [11.731, 7.348, 18.193], [9.972, 6.211, 16.77], [11.649, 5.717, 22.456], [9.929, 8.26, 16.386], [11.672, 8.77, 22.586], [9.901, 7.301, 20.03], [11.64, 9.863, 19.146], [9.832, 9.827, 21.077], [11.583, 12.401, 18.458], [9.601, 11.385, 16.534], [11.663, 10.85, 22.604], [10.019, 13.411, 16.754], [11.577, 13.981, 22.633], [9.75, 12.401, 20.193], [11.622, 14.963, 19.173], [9.766, 15.009, 21.068], [11.501, 17.492, 18.227], [9.715, 16.275, 16.762], [11.57, 16.062, 22.611], [9.518, 18.301, 16.366], [11.582, 19.132, 22.485], [9.708, 17.568, 20.052], [11.524, 20.129, 19.014], [5.772, 2.852, 13.678], [2.938, 1.275, 13.678], [-0.2, 0.105, 13.645], [4.363, 5.521, 13.604], [1.65, 4.016, 13.651], [5.884, 9.493, 13.663], [2.783, 8.307, 13.696], [-0.2, 6.835, 13.665], [4.197, 12.405, 13.606], [1.637, 10.997, 13.671], [5.916, 16.447, 13.697], [2.865, 15.135, 13.646], [-0.13, 13.794, 13.7], [4.339, 19.235, 13.603], [1.685, 17.914, 13.67], [2.162, 19.946, 13.817], [6.567, 18.584, 13.77], [3.737, 17.163, 13.837], [0.721, 2.061, 13.825], [5.039, 0.696, 13.855], [2.14, 6.159, 13.777], [6.551, 4.8, 13.812], [3.679, 3.428, 13.854], [0.696, 8.934, 13.852], [4.97, 7.556, 13.841], [2.09, 13.092, 13.817], [6.54, 11.669, 13.706], [3.724, 10.301, 13.849], [0.781, 15.852, 13.85], [4.998, 14.426, 13.84], [0.727, 2.062, 11.686], [5.088, 0.687, 11.686], [2.181, 19.932, 11.686], [6.542, 4.811, 11.686], [3.635, 3.436, 11.686], [0.727, 8.935, 11.686], [5.088, 7.56, 11.686], [2.181, 6.186, 11.686], [6.542, 11.684, 11.686], [3.635, 10.31, 11.686], [0.727, 15.808, 11.686], [5.088, 14.433, 11.686], [2.181, 13.059, 11.686], [6.542, 18.557, 11.686], [3.635, 17.183, 11.686], [4.362, 19.245, 11.488], [1.454, 17.87, 11.488], [5.815, 16.495, 11.488], [2.908, 1.375, 11.488], [0.0, 0.0, 11.488], [4.362, 5.498, 11.488], [1.454, 4.124, 11.488], [5.815, 2.749, 11.488], [2.908, 8.248, 11.488], [0.0, 6.873, 11.488], [4.362, 12.372, 11.488], [1.454, 10.997, 11.488], [5.815, 9.622, 11.488], [2.908, 15.121, 11.488], [0.0, 13.746, 11.488], [2.908, 1.375, 9.187], [0.0, 0.0, 9.187], [4.362, 19.245, 9.187], [1.454, 4.124, 9.187], [5.815, 2.749, 9.187], [2.908, 8.248, 9.187], [0.0, 6.873, 9.187], [4.362, 5.498, 9.187], [1.454, 10.997, 9.187], [5.815, 9.622, 9.187], [2.908, 15.121, 9.187], [0.0, 13.746, 9.187], [4.362, 12.372, 9.187], [1.454, 17.87, 9.187], [5.815, 16.495, 9.187], [6.542, 18.557, 9.384], [3.635, 17.183, 9.384], [0.727, 15.808, 9.384], [5.088, 0.687, 9.384], [2.181, 19.932, 9.384], [6.542, 4.811, 9.384], [3.635, 3.436, 9.384], [0.727, 2.062, 9.384], [5.088, 7.56, 9.384], [2.181, 6.186, 9.384], [6.542, 11.684, 9.384], [3.635, 10.31, 9.384], [0.727, 8.935, 9.384], [5.088, 14.433, 9.384], [2.181, 13.059, 9.384], [5.088, 0.687, 7.268], [2.181, 19.932, 7.268], [6.542, 18.557, 7.268], [3.635, 3.436, 7.268], [0.727, 2.062, 7.268], [5.088, 7.56, 7.268], [2.181, 6.186, 7.268], [6.542, 4.811, 7.268], [3.635, 10.31, 7.268], [0.727, 8.935, 7.268], [5.088, 14.433, 7.268], [2.181, 13.059, 7.268], [6.542, 11.684, 7.268], [3.635, 17.183, 7.268], [0.727, 15.808, 7.268], [1.454, 17.87, 7.0], [5.815, 16.495, 7.0], [2.908, 15.121, 7.0], [0.0, 20.619, 7.0], [4.362, 19.245, 7.0], [1.454, 4.124, 7.0], [5.815, 2.749, 7.0], [2.908, 1.375, 7.0], [0.0, 6.873, 7.0], [4.362, 5.498, 7.0], [1.454, 10.997, 7.0], [5.815, 9.622, 7.0], [2.908, 8.248, 7.0], [0.0, 13.746, 7.0], [4.362, 12.372, 7.0]]}, "structure_after_dft": {"cell_A": [[7.269, 0.0, 0.0], [0.0, 20.619, 0.0], [0.0, 0.0, 29.65]], "symbols": ["Zr", "Zr", "S", "S", "S", "S", "S", "S", "Zr", "Zr", "S", "S", "S", "S", "S", "S", "Zr", "Zr", "S", "S", "S", "S", "S", "S", "Zr", "Zr", "S", "S", "S", "S", "S", "S", "Zr", "Zr", "S", "S", "S", "S", "S", "S", "Zr", "Zr", "S", "S", "S", "S", "S", "S", "Zr", "Zr", "S", "S", "S", "S", "S", "S", "Zr", "Zr", "S", "S", "S", "S", "S", "S", "Nb", "Nb", "Nb", "Nb", "Nb", "Nb", "Nb", "Nb", "Nb", "Nb", "Nb", "Nb", "Nb", "Nb", "Nb", "N", "N", "N", "N", "N", "N", "N", "N", "N", "N", "N", "N", "N", "N", "N", "Nb", "Nb", "Nb", "Nb", "Nb", "Nb", "Nb", "Nb", "Nb", "Nb", "Nb", "Nb", "Nb", "Nb", "Nb", "N", "N", "N", "N", "N", "N", "N", "N", "N", "N", "N", "N", "N", "N", "N", "Nb", "Nb", "Nb", "Nb", "Nb", "Nb", "Nb", "Nb", "Nb", "Nb", "Nb", "Nb", "Nb", "Nb", "Nb", "N", "N", "N", "N", "N", "N", "N", "N", "N", "N", "N", "N", "N", "N", "N", "Nb", "Nb", "Nb", "Nb", "Nb", "Nb", "Nb", "Nb", "Nb", "Nb", "Nb", "Nb", "Nb", "Nb", "Nb", "N", "N", "N", "N", "N", "N", "N", "N", "N", "N", "N", "N", "N", "N", "N"], "positions_A": [[6.254, -0.498, 20.65], [8.042, 2.094, 17.834], [6.372, 0.534, 16.476], [8.061, 0.56, 22.226], [6.146, 3.231, 16.341], [8.043, 3.619, 22.234], [6.224, 2.065, 19.699], [7.987, 4.689, 18.842], [6.217, 4.665, 20.693], [8.072, 7.288, 17.861], [6.282, 6.169, 16.33], [8.048, 5.69, 22.254], [6.179, 8.83, 16.508], [8.033, 8.777, 22.315], [6.245, 7.269, 19.759], [8.08, 9.829, 18.903], [6.229, 9.827, 20.73], [8.074, 12.401, 17.944], [6.206, 11.073, 16.585], [8.031, 10.851, 22.32], [6.404, 13.596, 16.392], [8.097, 13.949, 22.325], [6.238, 12.409, 19.828], [8.052, 14.971, 18.907], [6.265, 14.982, 20.775], [8.053, 17.51, 17.856], [6.183, 16.345, 16.396], [8.095, 16.022, 22.319], [6.249, 18.864, 16.561], [8.057, 19.108, 22.25], [6.259, 17.541, 19.765], [8.118, 20.107, 18.834], [9.888, -0.488, 20.687], [11.675, 2.087, 17.8], [9.921, 0.951, 16.348], [11.724, 0.556, 22.23], [9.72, 3.648, 16.487], [11.65, 3.62, 22.236], [9.869, 2.112, 19.7], [11.713, 4.675, 18.823], [9.852, 4.674, 20.656], [11.712, 7.271, 17.883], [9.874, 5.905, 16.567], [11.661, 5.692, 22.249], [9.927, 8.442, 16.391], [11.698, 8.769, 22.307], [9.867, 7.252, 19.768], [11.643, 9.837, 18.904], [9.864, 9.818, 20.772], [11.711, 12.399, 17.931], [9.738, 11.204, 16.379], [11.69, 10.843, 22.33], [9.943, 13.739, 16.598], [11.708, 13.959, 22.335], [9.901, 12.392, 19.828], [11.754, 14.962, 18.911], [9.899, 14.974, 20.735], [11.679, 17.519, 17.885], [9.94, 15.969, 16.51], [11.7, 16.032, 22.309], [9.865, 18.625, 16.302], [11.714, 19.103, 22.243], [9.871, 17.531, 19.758], [11.663, 20.118, 18.817], [5.77, 2.819, 13.846], [2.957, 1.314, 13.844], [-0.248, 0.261, 13.842], [4.602, 5.566, 13.763], [1.71, 3.894, 13.834], [5.93, 9.389, 13.881], [2.808, 8.43, 13.846], [-0.16, 6.872, 13.817], [4.133, 12.367, 13.752], [1.68, 10.976, 13.843], [5.94, 16.304, 13.837], [2.853, 15.331, 13.864], [-0.222, 13.855, 13.834], [4.04, 19.189, 13.791], [1.615, 17.907, 13.804], [1.982, 20.016, 13.837], [6.632, 18.573, 13.685], [3.774, 17.174, 13.929], [0.734, 2.079, 13.95], [4.946, 0.624, 13.932], [2.127, 6.178, 13.709], [6.704, 4.773, 13.823], [3.776, 3.492, 13.931], [0.742, 8.943, 13.954], [4.956, 7.572, 13.949], [2.039, 13.118, 13.796], [6.575, 11.68, 13.699], [3.808, 10.302, 13.942], [0.777, 15.851, 13.949], [4.871, 14.4, 13.927], [0.727, 2.062, 11.762], [5.088, 0.687, 11.762], [2.181, 19.932, 11.762], [6.542, 4.811, 11.762], [3.635, 3.436, 11.762], [0.727, 8.935, 11.762], [5.088, 7.56, 11.762], [2.181, 6.186, 11.762], [6.542, 11.684, 11.762], [3.635, 10.31, 11.762], [0.727, 15.808, 11.762], [5.088, 14.433, 11.762], [2.181, 13.059, 11.762], [6.542, 18.557, 11.762], [3.635, 17.183, 11.762], [4.362, 19.245, 11.612], [1.454, 17.87, 11.612], [5.815, 16.495, 11.612], [2.908, 1.375, 11.612], [0.0, 0.0, 11.612], [4.362, 5.498, 11.612], [1.454, 4.124, 11.612], [5.815, 2.749, 11.612], [2.908, 8.248, 11.612], [0.0, 6.873, 11.612], [4.362, 12.372, 11.612], [1.454, 10.997, 11.612], [5.815, 9.622, 11.612], [2.908, 15.121, 11.612], [0.0, 13.746, 11.612], [2.908, 1.375, 9.345], [0.0, 0.0, 9.345], [4.362, 19.245, 9.345], [1.454, 4.124, 9.345], [5.815, 2.749, 9.345], [2.908, 8.248, 9.345], [0.0, 6.873, 9.345], [4.362, 5.498, 9.345], [1.454, 10.997, 9.345], [5.815, 9.622, 9.345], [2.908, 15.121, 9.345], [0.0, 13.746, 9.345], [4.362, 12.372, 9.345], [1.454, 17.87, 9.345], [5.815, 16.495, 9.345], [6.542, 18.557, 9.482], [3.635, 17.183, 9.482], [0.727, 15.808, 9.482], [5.088, 0.687, 9.482], [2.181, 19.932, 9.482], [6.542, 4.811, 9.482], [3.635, 3.436, 9.482], [0.727, 2.062, 9.482], [5.088, 7.56, 9.482], [2.181, 6.186, 9.482], [6.542, 11.684, 9.482], [3.635, 10.31, 9.482], [0.727, 8.935, 9.482], [5.088, 14.433, 9.482], [2.181, 13.059, 9.482], [5.088, 0.687, 7.393], [2.181, 19.932, 7.393], [6.542, 18.557, 7.393], [3.635, 3.436, 7.393], [0.727, 2.062, 7.393], [5.088, 7.56, 7.393], [2.181, 6.186, 7.393], [6.542, 4.811, 7.393], [3.635, 10.31, 7.393], [0.727, 8.935, 7.393], [5.088, 14.433, 7.393], [2.181, 13.059, 7.393], [6.542, 11.684, 7.393], [3.635, 17.183, 7.393], [0.727, 15.808, 7.393], [1.454, 17.87, 7.074], [5.815, 16.495, 7.074], [2.908, 15.121, 7.074], [0.0, 20.619, 7.074], [4.362, 19.245, 7.074], [1.454, 4.124, 7.074], [5.815, 2.749, 7.074], [2.908, 1.375, 7.074], [0.0, 6.873, 7.074], [4.362, 5.498, 7.074], [1.454, 10.997, 7.074], [5.815, 9.622, 7.074], [2.908, 8.248, 7.074], [0.0, 13.746, 7.074], [4.362, 12.372, 7.074]]}}, {"contact_thickness": "5 planes", "contact_strains": [0.0442, -0.0127], "area_A2": 149.89, "weight": 0.5, "values": {"electron_barrier_eV": 0.288, "hole_barrier_eV": 1.736, "work_function_of_slab_underside_eV": 3.209, "vacuum_level_change_on_adding_sheet_eV": 1.747, "rigid_work_of_separation_J_per_m2": 2.501, "spacing_between_outer_planes_A": 2.625}, "largest_force_eV_per_A": 0.087, "structure_from_learned_potential": {"cell_A": [[7.269, 0.0, 0.0], [0.0, 20.619, 0.0], [0.0, 0.0, 31.786]], "symbols": ["Zr", "Zr", "S", "S", "S", "S", "S", "S", "Zr", "Zr", "S", "S", "S", "S", "S", "S", "Zr", "Zr", "S", "S", "S", "S", "S", "S", "Zr", "Zr", "S", "S", "S", "S", "S", "S", "Zr", "Zr", "S", "S", "S", "S", "S", "S", "Zr", "Zr", "S", "S", "S", "S", "S", "S", "Zr", "Zr", "S", "S", "S", "S", "S", "S", "Zr", "Zr", "S", "S", "S", "S", "S", "S", "Nb", "Nb", "Nb", "Nb", "Nb", "Nb", "Nb", "Nb", "Nb", "Nb", "Nb", "Nb", "Nb", "Nb", "Nb", "N", "N", "N", "N", "N", "N", "N", "N", "N", "N", "N", "N", "N", "N", "N", "Nb", "Nb", "Nb", "Nb", "Nb", "Nb", "Nb", "Nb", "Nb", "Nb", "Nb", "Nb", "Nb", "Nb", "Nb", "N", "N", "N", "N", "N", "N", "N", "N", "N", "N", "N", "N", "N", "N", "N", "Nb", "Nb", "Nb", "Nb", "Nb", "Nb", "Nb", "Nb", "Nb", "Nb", "Nb", "Nb", "Nb", "Nb", "Nb", "N", "N", "N", "N", "N", "N", "N", "N", "N", "N", "N", "N", "N", "N", "N", "Nb", "Nb", "Nb", "Nb", "Nb", "Nb", "Nb", "Nb", "Nb", "Nb", "Nb", "Nb", "Nb", "Nb", "Nb", "N", "N", "N", "N", "N", "N", "N", "N", "N", "N", "N", "N", "N", "N", "N", "Nb", "Nb", "Nb", "Nb", "Nb", "Nb", "Nb", "Nb", "Nb", "Nb", "Nb", "Nb", "Nb", "Nb", "Nb", "N", "N", "N", "N", "N", "N", "N", "N", "N", "N", "N", "N", "N", "N", "N"], "positions_A": [[4.976, 3.784, 23.236], [6.689, 6.228, 20.379], [4.819, 5.39, 18.545], [6.792, 4.852, 24.74], [4.839, 7.436, 18.982], [6.756, 7.894, 24.647], [4.892, 6.311, 22.202], [6.814, 8.883, 21.188], [4.958, 8.915, 23.075], [6.81, 11.468, 20.332], [5.135, 10.314, 18.696], [6.762, 9.975, 24.623], [4.87, 12.411, 18.544], [6.892, 13.025, 24.604], [4.998, 11.497, 22.128], [6.846, 14.11, 21.154], [5.066, 14.082, 23.093], [6.96, 16.744, 20.343], [5.312, 15.928, 18.502], [6.9, 15.105, 24.624], [5.079, 17.961, 18.91], [6.861, 18.143, 24.742], [5.126, 16.664, 22.18], [6.89, 19.254, 21.308], [5.053, 19.212, 23.206], [6.812, 21.803, 20.409], [4.784, 20.844, 18.898], [6.851, 20.223, 24.78], [5.214, 22.88, 18.643], [6.8, 23.391, 24.786], [5.084, 21.827, 22.354], [6.76, 24.354, 21.293], [8.596, 3.777, 23.2], [10.322, 6.274, 20.356], [8.538, 5.051, 18.757], [10.402, 4.83, 24.744], [8.346, 7.132, 18.579], [10.419, 7.892, 24.644], [8.537, 6.326, 22.19], [10.361, 8.897, 21.176], [8.592, 8.918, 23.118], [10.44, 11.469, 20.316], [8.714, 10.646, 18.496], [10.426, 9.972, 24.625], [8.539, 12.685, 18.931], [10.501, 13.028, 24.606], [8.638, 11.483, 22.144], [10.562, 14.097, 21.165], [8.698, 14.08, 23.054], [10.593, 16.732, 20.369], [8.984, 15.63, 18.721], [10.508, 15.108, 24.619], [8.741, 17.73, 18.586], [10.51, 18.155, 24.738], [8.754, 16.68, 22.172], [10.469, 19.273, 21.302], [8.676, 19.22, 23.23], [10.527, 21.853, 20.635], [8.063, 20.706, 18.467], [10.504, 20.238, 24.763], [8.855, 22.636, 18.823], [10.414, 23.368, 24.756], [8.609, 21.793, 22.302], [10.433, 24.379, 21.297], [5.721, 2.687, 15.895], [2.653, 1.437, 15.833], [0.159, -0.018, 15.898], [4.581, 5.371, 15.893], [1.391, 4.286, 15.883], [5.616, 9.72, 15.881], [2.886, 8.23, 15.808], [0.252, 6.922, 15.856], [4.528, 12.4, 15.874], [1.606, 10.852, 15.888], [5.82, 16.285, 15.884], [2.582, 15.191, 15.858], [-0.062, 13.693, 15.81], [4.596, 19.178, 15.84], [1.405, 18.014, 15.895], [2.298, 19.955, 15.96], [6.569, 18.535, 16.001], [3.613, 17.172, 15.941], [0.634, 2.119, 15.942], [5.15, 0.624, 15.906], [2.325, 6.184, 15.953], [6.616, 4.831, 15.992], [3.58, 3.423, 15.975], [0.745, 8.944, 15.962], [5.117, 7.559, 15.914], [2.163, 13.08, 15.94], [6.599, 11.635, 15.972], [3.633, 10.327, 15.995], [0.622, 15.823, 15.967], [5.052, 14.388, 15.956], [0.727, 2.062, 13.74], [5.088, 0.687, 13.74], [2.181, 19.932, 13.74], [6.542, 4.811, 13.74], [3.635, 3.436, 13.74], [0.727, 8.935, 13.74], [5.088, 7.56, 13.74], [2.181, 6.186, 13.74], [6.542, 11.684, 13.74], [3.635, 10.31, 13.74], [0.727, 15.808, 13.74], [5.088, 14.433, 13.74], [2.181, 13.059, 13.74], [6.542, 18.557, 13.74], [3.635, 17.183, 13.74], [4.362, 19.245, 13.826], [1.454, 17.87, 13.826], [5.815, 16.495, 13.826], [2.908, 1.375, 13.826], [0.0, 0.0, 13.826], [4.362, 5.498, 13.826], [1.454, 4.124, 13.826], [5.815, 2.749, 13.826], [2.908, 8.248, 13.826], [0.0, 6.873, 13.826], [4.362, 12.372, 13.826], [1.454, 10.997, 13.826], [5.815, 9.622, 13.826], [2.908, 15.121, 13.826], [0.0, 13.746, 13.826], [2.908, 1.375, 11.683], [0.0, 0.0, 11.683], [4.362, 19.245, 11.683], [1.454, 4.124, 11.683], [5.815, 2.749, 11.683], [2.908, 8.248, 11.683], [0.0, 6.873, 11.683], [4.362, 5.498, 11.683], [1.454, 10.997, 11.683], [5.815, 9.622, 11.683], [2.908, 15.121, 11.683], [0.0, 13.746, 11.683], [4.362, 12.372, 11.683], [1.454, 17.87, 11.683], [5.815, 16.495, 11.683], [6.542, 18.557, 11.462], [3.635, 17.183, 11.462], [0.727, 15.808, 11.462], [5.088, 0.687, 11.462], [2.181, 19.932, 11.462], [6.542, 4.811, 11.462], [3.635, 3.436, 11.462], [0.727, 2.062, 11.462], [5.088, 7.56, 11.462], [2.181, 6.186, 11.462], [6.542, 11.684, 11.462], [3.635, 10.31, 11.462], [0.727, 8.935, 11.462], [5.088, 14.433, 11.462], [2.181, 13.059, 11.462], [5.088, 0.687, 9.192], [2.181, 19.932, 9.192], [6.542, 18.557, 9.192], [3.635, 3.436, 9.192], [0.727, 2.062, 9.192], [5.088, 7.56, 9.192], [2.181, 6.186, 9.192], [6.542, 4.811, 9.192], [3.635, 10.31, 9.192], [0.727, 8.935, 9.192], [5.088, 14.433, 9.192], [2.181, 13.059, 9.192], [6.542, 11.684, 9.192], [3.635, 17.183, 9.192], [0.727, 15.808, 9.192], [1.454, 17.87, 9.422], [5.815, 16.495, 9.422], [2.908, 15.121, 9.422], [0.0, 20.619, 9.422], [4.362, 19.245, 9.422], [1.454, 4.124, 9.422], [5.815, 2.749, 9.422], [2.908, 1.375, 9.422], [0.0, 6.873, 9.422], [4.362, 5.498, 9.422], [1.454, 10.997, 9.422], [5.815, 9.622, 9.422], [2.908, 8.248, 9.422], [0.0, 13.746, 9.422], [4.362, 12.372, 9.422], [0.0, 0.0, 7.283], [4.362, 19.245, 7.283], [1.454, 17.87, 7.283], [5.815, 2.749, 7.283], [2.908, 1.375, 7.283], [0.0, 6.873, 7.283], [4.362, 5.498, 7.283], [1.454, 4.124, 7.283], [5.815, 9.622, 7.283], [2.908, 8.248, 7.283], [0.0, 13.746, 7.283], [4.362, 12.372, 7.283], [1.454, 10.997, 7.283], [5.815, 16.495, 7.283], [2.908, 15.121, 7.283], [3.635, 17.183, 7.0], [0.727, 15.808, 7.0], [5.088, 14.433, 7.0], [2.181, 19.932, 7.0], [6.542, 18.557, 7.0], [3.635, 3.436, 7.0], [0.727, 2.062, 7.0], [5.088, 0.687, 7.0], [2.181, 6.186, 7.0], [6.542, 4.811, 7.0], [3.635, 10.31, 7.0], [0.727, 8.935, 7.0], [5.088, 7.56, 7.0], [2.181, 13.059, 7.0], [6.542, 11.684, 7.0]]}, "structure_after_dft": {"cell_A": [[7.269, 0.0, 0.0], [0.0, 20.619, 0.0], [0.0, 0.0, 31.786]], "symbols": ["Zr", "Zr", "S", "S", "S", "S", "S", "S", "Zr", "Zr", "S", "S", "S", "S", "S", "S", "Zr", "Zr", "S", "S", "S", "S", "S", "S", "Zr", "Zr", "S", "S", "S", "S", "S", "S", "Zr", "Zr", "S", "S", "S", "S", "S", "S", "Zr", "Zr", "S", "S", "S", "S", "S", "S", "Zr", "Zr", "S", "S", "S", "S", "S", "S", "Zr", "Zr", "S", "S", "S", "S", "S", "S", "Nb", "Nb", "Nb", "Nb", "Nb", "Nb", "Nb", "Nb", "Nb", "Nb", "Nb", "Nb", "Nb", "Nb", "Nb", "N", "N", "N", "N", "N", "N", "N", "N", "N", "N", "N", "N", "N", "N", "N", "Nb", "Nb", "Nb", "Nb", "Nb", "Nb", "Nb", "Nb", "Nb", "Nb", "Nb", "Nb", "Nb", "Nb", "Nb", "N", "N", "N", "N", "N", "N", "N", "N", "N", "N", "N", "N", "N", "N", "N", "Nb", "Nb", "Nb", "Nb", "Nb", "Nb", "Nb", "Nb", "Nb", "Nb", "Nb", "Nb", "Nb", "Nb", "Nb", "N", "N", "N", "N", "N", "N", "N", "N", "N", "N", "N", "N", "N", "N", "N", "Nb", "Nb", "Nb", "Nb", "Nb", "Nb", "Nb", "Nb", "Nb", "Nb", "Nb", "Nb", "Nb", "Nb", "Nb", "N", "N", "N", "N", "N", "N", "N", "N", "N", "N", "N", "N", "N", "N", "N", "Nb", "Nb", "Nb", "Nb", "Nb", "Nb", "Nb", "Nb", "Nb", "Nb", "Nb", "Nb", "Nb", "Nb", "Nb", "N", "N", "N", "N", "N", "N", "N", "N", "N", "N", "N", "N", "N", "N", "N"], "positions_A": [[4.995, 3.895, 22.892], [6.728, 6.443, 20.0], [4.864, 5.334, 18.515], [6.827, 4.929, 24.437], [4.932, 7.856, 18.744], [6.741, 8.0, 24.442], [4.951, 6.462, 21.916], [6.793, 9.014, 21.029], [4.938, 9.022, 22.855], [6.669, 11.555, 20.093], [5.0, 10.035, 18.672], [6.742, 10.074, 24.427], [4.804, 12.733, 18.461], [6.835, 13.172, 24.359], [4.905, 11.604, 21.937], [6.811, 14.218, 20.934], [5.014, 14.212, 22.802], [6.915, 16.897, 19.988], [5.262, 15.724, 18.455], [6.848, 15.242, 24.362], [5.014, 18.358, 18.677], [6.839, 18.321, 24.466], [5.106, 16.805, 21.905], [6.867, 19.376, 21.057], [5.03, 19.368, 22.893], [6.832, 21.913, 20.058], [4.984, 20.52, 18.713], [6.84, 20.398, 24.466], [5.136, 23.074, 18.495], [6.824, 23.475, 24.44], [5.009, 21.938, 21.952], [6.776, 24.5, 21.016], [8.628, 3.885, 22.85], [10.379, 6.463, 20.014], [8.632, 4.845, 18.597], [10.431, 4.934, 24.433], [8.533, 7.63, 18.471], [10.395, 7.992, 24.433], [8.569, 6.442, 21.894], [10.349, 9.029, 21.008], [8.573, 9.03, 22.885], [10.41, 11.571, 20.03], [8.528, 10.569, 18.485], [10.401, 10.067, 24.433], [8.409, 12.722, 18.642], [10.453, 13.182, 24.37], [8.572, 11.606, 21.9], [10.49, 14.205, 20.939], [8.648, 14.206, 22.772], [10.611, 16.888, 20.043], [8.962, 15.691, 18.538], [10.462, 15.252, 24.352], [8.724, 18.153, 18.524], [10.492, 18.312, 24.456], [8.712, 16.802, 21.875], [10.455, 19.39, 21.055], [8.665, 19.364, 22.916], [10.494, 21.926, 20.053], [8.529, 20.636, 18.565], [10.49, 20.388, 24.477], [8.713, 23.27, 18.702], [10.435, 23.481, 24.444], [8.668, 21.93, 21.946], [10.487, 24.502, 21.026], [5.698, 2.772, 15.984], [2.642, 1.468, 15.901], [0.087, -0.036, 15.933], [4.567, 5.278, 15.987], [1.368, 4.384, 16.003], [5.544, 9.794, 15.955], [2.777, 8.132, 15.894], [0.214, 6.931, 15.942], [4.27, 12.384, 16.008], [1.632, 10.958, 15.929], [5.838, 16.217, 16.022], [2.475, 15.234, 15.968], [0.02, 13.667, 15.894], [4.612, 19.193, 15.971], [1.308, 18.138, 15.954], [2.3, 19.998, 15.941], [6.514, 18.511, 16.025], [3.59, 17.194, 15.911], [0.65, 2.089, 15.922], [5.145, 0.629, 15.864], [2.355, 6.155, 15.985], [6.62, 4.832, 16.019], [3.505, 3.413, 15.989], [0.749, 9.001, 15.897], [5.162, 7.568, 15.855], [2.237, 13.116, 15.99], [6.598, 11.63, 15.952], [3.559, 10.248, 16.041], [0.556, 15.865, 15.988], [5.086, 14.332, 15.886], [0.727, 2.062, 13.764], [5.088, 0.687, 13.764], [2.181, 19.932, 13.764], [6.542, 4.811, 13.764], [3.635, 3.436, 13.764], [0.727, 8.935, 13.764], [5.088, 7.56, 13.764], [2.181, 6.186, 13.764], [6.542, 11.684, 13.764], [3.635, 10.31, 13.764], [0.727, 15.808, 13.764], [5.088, 14.433, 13.764], [2.181, 13.059, 13.764], [6.542, 18.557, 13.764], [3.635, 17.183, 13.764], [4.362, 19.245, 13.866], [1.454, 17.87, 13.866], [5.815, 16.495, 13.866], [2.908, 1.375, 13.866], [0.0, 0.0, 13.866], [4.362, 5.498, 13.866], [1.454, 4.124, 13.866], [5.815, 2.749, 13.866], [2.908, 8.248, 13.866], [0.0, 6.873, 13.866], [4.362, 12.372, 13.866], [1.454, 10.997, 13.866], [5.815, 9.622, 13.866], [2.908, 15.121, 13.866], [0.0, 13.746, 13.866], [2.908, 1.375, 11.711], [0.0, 0.0, 11.711], [4.362, 19.245, 11.711], [1.454, 4.124, 11.711], [5.815, 2.749, 11.711], [2.908, 8.248, 11.711], [0.0, 6.873, 11.711], [4.362, 5.498, 11.711], [1.454, 10.997, 11.711], [5.815, 9.622, 11.711], [2.908, 15.121, 11.711], [0.0, 13.746, 11.711], [4.362, 12.372, 11.711], [1.454, 17.87, 11.711], [5.815, 16.495, 11.711], [6.542, 18.557, 11.508], [3.635, 17.183, 11.508], [0.727, 15.808, 11.508], [5.088, 0.687, 11.508], [2.181, 19.932, 11.508], [6.542, 4.811, 11.508], [3.635, 3.436, 11.508], [0.727, 2.062, 11.508], [5.088, 7.56, 11.508], [2.181, 6.186, 11.508], [6.542, 11.684, 11.508], [3.635, 10.31, 11.508], [0.727, 8.935, 11.508], [5.088, 14.433, 11.508], [2.181, 13.059, 11.508], [5.088, 0.687, 9.286], [2.181, 19.932, 9.286], [6.542, 18.557, 9.286], [3.635, 3.436, 9.286], [0.727, 2.062, 9.286], [5.088, 7.56, 9.286], [2.181, 6.186, 9.286], [6.542, 4.811, 9.286], [3.635, 10.31, 9.286], [0.727, 8.935, 9.286], [5.088, 14.433, 9.286], [2.181, 13.059, 9.286], [6.542, 11.684, 9.286], [3.635, 17.183, 9.286], [0.727, 15.808, 9.286], [1.454, 17.87, 9.459], [5.815, 16.495, 9.459], [2.908, 15.121, 9.459], [0.0, 20.619, 9.459], [4.362, 19.245, 9.459], [1.454, 4.124, 9.459], [5.815, 2.749, 9.459], [2.908, 1.375, 9.459], [0.0, 6.873, 9.459], [4.362, 5.498, 9.459], [1.454, 10.997, 9.459], [5.815, 9.622, 9.459], [2.908, 8.248, 9.459], [0.0, 13.746, 9.459], [4.362, 12.372, 9.459], [0.0, 0.0, 7.347], [4.362, 19.245, 7.347], [1.454, 17.87, 7.347], [5.815, 2.749, 7.347], [2.908, 1.375, 7.347], [0.0, 6.873, 7.347], [4.362, 5.498, 7.347], [1.454, 4.124, 7.347], [5.815, 9.622, 7.347], [2.908, 8.248, 7.347], [0.0, 13.746, 7.347], [4.362, 12.372, 7.347], [1.454, 10.997, 7.347], [5.815, 16.495, 7.347], [2.908, 15.121, 7.347], [3.635, 17.183, 7.018], [0.727, 15.808, 7.018], [5.088, 14.433, 7.018], [2.181, 19.932, 7.018], [6.542, 18.557, 7.018], [3.635, 3.436, 7.018], [0.727, 2.062, 7.018], [5.088, 0.687, 7.018], [2.181, 6.186, 7.018], [6.542, 4.811, 7.018], [3.635, 10.31, 7.018], [0.727, 8.935, 7.018], [5.088, 7.56, 7.018], [2.181, 13.059, 7.018], [6.542, 11.684, 7.018]]}}], "notes_on_the_results": {"notes": ["in the second cell, the contact's top atoms have rearranged, by up to 0.41 Å over the learned potential's relaxation and DFT's, while the slab's underside was held flat, so the barriers and the step in the vacuum level include any change that this makes in the contact", "a bond in the sheet has changed by over 10%, so the barriers only say where the free sheet's edges would lie"]}, "run_times": ["starting structure from the learned potential PET-MAD, 2 runs (184 to 214 atoms): 131 to 156 s each on 16 vCPUs (AMD EPYC).", "r²SCAN+rVV10 relaxation in our DFT code, 3 runs (184 to 214 atoms): 872 to 5,587 s each on 60 vCPUs (AMD EPYC, Intel Xeon).", "r²SCAN+rVV10 single point in our DFT code, 2 runs (184 to 214 atoms): 263 to 350 s each on 60 vCPUs (Intel Xeon).", "r²SCAN+rVV10 single points on the whole and its two parts in our DFT code, 2 runs (184 to 214 atoms): 605 to 941 s each on 60 vCPUs (Intel Xeon)."]}